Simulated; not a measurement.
{"formula": "Ni6AlSb", "space_group": "P4/mmm", "property": "altermagnetism and spin splitting", "method": {"name": "r²SCAN", "program": "dft", "known_error": "Its classing of a given order agreed with a second analysis for all 137 antiferromagnets in our tests, so it is as sure as the calculated order and structure."}, "notes": ["The values leave out spin–orbit coupling."], "caution": "The crystal's structure or ground state is in some doubt; see the notes after the results.", "structure": {"cell": {"a": 3.614, "c": 7.193}, "sites": [["Ni", "1a", 0, 0, 0], ["Ni", "1b", 0, 0, 0.5], ["Ni", "4i", 0, 0.5, 0.2389], ["Al", "1c", 0.5, 0.5, 0], ["Sb", "1d", 0.5, 0.5, 0.5]], "relaxed_in": "r²SCAN", "starting_structure": "a calculated one, made by putting other elements into a structure from the Materials Project or the Crystallography Open Database and relaxing it with the learned potential PET-OMat"}, "values": {"is_altermagnet": false, "largest_spin_moment_within_a_sphere_μB": 0.2}, "ground_state": {"method": "r²SCAN", "program": "dft", "energy_above_hull_meV_per_atom": 9, "magnetic_order": "antiferromagnetic", "kind_of_order_is_decided_in_this_method": false}, "notes_on_the_results": {"notes": ["In the calculated order, spins are parallel out to 3.61 Å, and opposed in all of the Ni3–Ni3 pairs at 3.76 Å and in none at 4.28 Å. An element's sites are numbered as they come in the structure. The real crystal's pattern can be another.", "It isn't an altermagnet, since a translation takes one spin's atoms to the other's, which makes the two spins' bands the same at every k-point. None of the orders that were searched is one.", "The remaining notes are on the crystal's structure and ground state.", "The magnetic order is undecided, since the lowest states are too close to rank with confidence. DFT often gives a metal weak moments that the real one lacks, so this one's may not be real."]}}